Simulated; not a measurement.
{"formula": "Ba2SrUO6", "space_group": "Fm-3m", "property": "refractive index and optical absorption", "method": {"name": "r²SCAN with spin–orbit coupling, by independent particles, with the shift that would give HSE06's gap without the coupling, and without excitons, local fields or phonons", "program": "dft", "known_error": "In our tests it missed 15 measured gaps of compounds of Tl, Pb or Bi by 0.4 eV on average, mostly too low, and eight refractive indices were 4% too high."}, "notes": ["Each transition is smeared by 0.1 eV, which limits how well an onset is placed.", "The remaining notes are on the crystal's structure and ground state.", "A real form can lie above another if it is made at high pressure or temperature. DFT can also misrank two forms, as r²SCAN puts rutile above anatase, and hcp Co above bcc.", "Where empty 5f levels set the gap, that in r²SCAN can be far narrower than a hybrid functional's, and we haven't tested it against measurement.", "With spin–orbit coupling a gap in r²SCAN is usually too narrow, so it needn't be nearer the real one than the gap without."], "caution": "Some of these results are doubtful; see the notes after them.", "values": {"refractive_index_at_long_wavelengths": 1.91, "electronic_permittivity": 3.65, "refractive_index_at_589_nm": 1.95, "abbe_number": 38, "onset_of_direct_absorption_at_1_per_μm_eV": 4.61, "onset_above_band_gap_eV": 0.72, "onset_of_direct_absorption_at_10_per_μm_eV": 5.69, "direct_absorption_at_589_nm_per_μm": 0, "efficiency_of_an_ideal_solar_cell_0.5_μm_thick_by_direct_absorption_percent": 0.0}, "structure": {"cell": {"a": 8.913}, "sites": [["Ba", "8c", 0.25, 0.25, 0.25], ["Sr", "4a", 0, 0, 0], ["U", "4b", 0.5, 0.5, 0.5], ["O", "24e", 0.2674, 0, 0]], "relaxed_in": "r²SCAN", "starting_structure": "a calculated one from the Materials Project"}, "ground_state": {"method": "r²SCAN", "program": "dft", "energy_above_hull_meV_per_atom": 74, "magnetic_order": "none"}, "notes_on_the_results": {"notes": ["Every transition is moved up by 1.71 eV, which without the coupling would make the least direct gap 4.23 eV, as in HSE06. The coupling narrows r²SCAN's least direct gap by 0.33 eV, to 2.19 eV, which the shift makes 3.91 eV. It narrows r²SCAN's band gap by 0.33 eV, and the same change turns the 4.23 eV in HSE06 into 3.89 eV.", "Direct absorption that is under 1 per μm, but can still matter in a thick piece, begins at the least direct gap of 3.91 eV.", "Up to 11 eV, the mean ε₂, smoothed by 0.1 eV, has 5 peaks, of which the lowest in energy and the most prominent are 0.40 at 5.0 eV, 2.8 at 6.0 eV, 7.5 at 8.3 eV and 6.2 at 9.4 eV.", "Without the coupling, by the same functional and shift, absorption would reach 1 per μm at 4.97 eV, which is 0.74 eV above its band gap of 4.23 eV; the index at 589 nm would be 1.95; the Abbe number would be 37.8; a film's efficiency would be 0.0%.", "With an empty 5f shell, the real absorption can begin far under HSE06's gap. UO₃'s begins about 1 eV under it (Wei et al., Chem. Sci. 16, 6744, 2025), and uranyl salts absorb from 2.5 eV (Skrodzki et al., Sci. Rep. 8, 11629, 2018), though our HSE06 gives UO₂F₂ a gap of 5.0 eV. r²SCAN misplaces the f levels of uranium, so the transitions from or to them are unreliable.", "The remaining notes are on the crystal's structure and ground state.", "The crystal lies 74 meV per atom above another structure of this formula, one from the Materials Project in space group P2_1/c."]}, "run_times": {"this_property": ["HSE06 single point with band energies (10 atoms, 4×4×4 k-mesh, bands at 1 k-point): 28 s on 16 vCPUs (AMD EPYC).", "r²SCAN+SOC single point with band energies (10 atoms, 4×4×4 k-mesh, with a search for the band edges over many further k-points): 6 s on 16 vCPUs (AMD EPYC).", "r²SCAN+SOC single point with independent-particle optics (10 atoms, 5×5×5 k-mesh, 30×30×30 k-mesh for the optics, 126 empty bands): 21 min on 32 vCPUs (AMD EPYC).", "r²SCAN single point with independent-particle optics (10 atoms, 5×5×5 k-mesh, 30×30×30 k-mesh for the optics, 103 bands): 54 s on 16 vCPUs (AMD EPYC).", "r²SCAN single point with independent-particle optics (10 atoms, 5×5×5 k-mesh, 103 bands, k·p interpolation between the k-points): 16 s on 4 vCPUs (AMD EPYC).", "Together these used 12 vCPU-hours."]}}